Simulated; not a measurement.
{"formula": "ZnSeO4", "space_group": "I-4", "property": "spin–orbit splittings at the band edges", "method": {"name": "r²SCAN with spin–orbit coupling", "program": "dft", "known_error": "In our tests on 11 semiconductors with no atom heavier than tellurium, r²SCAN's split-off energies were typically 5% under the measured ones (in Carrier and Wei, arXiv:cond-mat/0403409), while its gaps are usually too narrow, and its spin splittings have had only one test against measurement (Sakano et al., arXiv:1205.3005)."}, "notes": ["The bands, and so the gap, were made self-consistent with spin–orbit coupling, with no atom moved.", "Coordinates of k are in the reciprocal axes of the conventional cell.", "The remaining notes are on the crystal's structure and ground state.", "The gap in r²SCAN is typically 20 to 30% too narrow, by our tests."], "caution": "The crystal's structure or ground state is in some doubt; see the notes after the results.", "values": {"r²SCAN_gap_without_the_coupling_eV": 3.91, "r²SCAN_gap_with_the_coupling_eV": 3.91, "valence_top_at": "zone-boundary point k = (0.5, 0, 0.5)", "conduction_bottom_at": "Γ", "valence_spin_splitting_meV": 0, "valence_spin_splitting_coefficient_α_eV_Å": "under 0.05", "conduction_spin_splitting_meV": 0, "conduction_spin_splitting_coefficient_α_eV_Å": "under 0.05"}, "structure": {"cell": {"a": 5.177, "c": 7.487}, "sites": [["Zn", "2a", 0, 0, 0], ["Se", "2c", 0, 0.5, 0.25], ["O", "8g", 0.1564, 0.2862, 0.1283]], "relaxed_in": "r²SCAN", "starting_structure": "a calculated one from the Alexandria database"}, "ground_state": {"method": "r²SCAN", "program": "dft", "energy_above_hull_meV_per_atom": 27, "magnetic_order": "none"}, "notes_on_the_results": {"notes": ["Without the coupling, neither edge is a threefold level that lies clear of the other bands, so no split-off energy is given.", "Spins at the valence edge: the band's two branches lie within 1 meV of each other. Near the zone-boundary point k = (0.5, 0, 0.5) they have no splitting that is linear in k, or one with a coefficient under 0.05 eV Å. The fit gives about 0.013, which is too small to be resolved here.", "Spins at the conduction edge: the band's two branches lie within 1 meV of each other. Near Γ they have no splitting that is linear in k, or one with a coefficient under 0.05 eV Å.", "The remaining notes are on the crystal's structure and ground state.", "The crystal lies 27 meV per atom above another structure of this formula, one from the Materials Project in space group Pnma."]}, "run_times": {"this_property": ["r²SCAN+SOC single point with band energies (6 atoms, 5×5×5 k-mesh, with a search for the band edges over many further k-points): 10 s on 16 vCPUs (AMD EPYC)."]}}